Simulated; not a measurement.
{"step": "SiBr2N(CH3)2* → N(CH3)2* + SiBr2*", "face": "TaSi₂(10-12)", "about": "Part of a network of reactions for the thermal atomic layer deposition of TaSi2 on itself. The slab was cut from the crystal at rev-vdW-DF2's lattice (a = 4.800, c = 6.586 Å), and is 7.6 Å thick, with its lowest 52% of atoms held and Si outermost. In rev-vdW-DF2 it had the lowest surface energy of 24 endings of 6 low-index faces that aren't polar, each in its smallest cell, at chemical potentials midway between those of the film's equilibria with its two neighbouring solids. In rev-vdW-DF2's tests of this slab with Cl, CO and an adatom, a finer k-mesh than the energies' moved an energy of adsorption by up to 0.009 eV (0.6%), a wider cell (where the site was the same) by 0.01 eV (0.7%), and more held layers by 0.06 eV (3.8%), where the percentages are of those energies' mean size.", "method": "Plane-wave PAW DFT in our DFT code. rev-vdW-DF2 made the structures and vibrations, from starts that learned potentials proposed, and r²SCAN+rVV10, optB88-vdW and RPBE are single points on those structures. optB88-vdW is close kin to rev-vdW-DF2, so their agreement shows little, and RPBE has no dispersion, so it binds large fragments too weakly. A star marks what is adsorbed. Each fragment is alone in its cell on a clean face, where a film that grows is crowded and rough. Energies are electronic, with no zero-point energy unless they say so. The slab is Ta27Si60, with its lowest 45 atoms held, in a cell of 1.53 nm² by 25 Å, with a dipole correction. Its k-mesh is 2×2 shifted for structures and 3×3 shifted for energies, which are extrapolated from a Gaussian smearing of 0.2 eV. Each energy had a search for lower electronic states. rev-vdW-DF2's also tested for a magnet, and the other methods have spin only where it found one. Wavenumbers are with the slab held still, so by the reduced mass the stretch of a bond to one of its atoms is too low, by up to about half where that atom is much the lighter. Reactants and products are each at their lowest found, and apart, from runs that aren't among those timed here. Atoms count as bonded within 1.22 times the sum of their covalent radii plus 0.1 Å, and hollows of different stacking aren't told apart.", "search": "The learned potential PET-MAD began 18 scans and 40 guesses with the bonds half made, and refined the lowest, which it also tried at 24 other places. Another learned potential climbed from 32 copies of the lowest tops. DFT tried 3 of the lowest paths, and a lower one may exist. Moves between sites and conformers are taken to be faster than the step. One calculator jumped between all these structures, which is the likely cause of any warning on its trajectory's energy.", "known_errors": ["Against 15 barriers of small molecules on Ru, Rh, Ir and NiAl, derived from measurements (three are those of functionals that match molecular beams, one of them RPBE), the mean absolute error was 0.41 eV (46% of the mean size) in rev-vdW-DF2, 0.50 (55%) in r²SCAN+rVV10, 0.35 (39%) in optB88-vdW and 0.16 (18%) in RPBE. On average rev-vdW-DF2 put the 7 from the gas 0.56 eV (77%) too low, the 5 splittings on the surface 0.29 eV (31%) too low and the 3 recombinations 0.28 eV (22%) too high. In rev-vdW-DF2, 29 differences between them of over 0.2 eV (0.87 on average) were 58% off, and 86% had the right sign. So rev-vdW-DF2 missed our pass mark (0.2 eV and 25%, with differences under 50% off and 85% right in sign). RPBE met it. Trends between faces are barely tested. No measured case had a halogen, a precursor or a large ligand, or was on Mo or a silicide.", "A random 162 steps were searched again on PET-MAD alone, about three times as hard and from another seed. In rev-vdW-DF2 its top was over 0.1 eV lower (about 14% of a typical barrier) in 24, and that much higher in 11. Only 10 of the lower ones were converged saddles that lead to the products, and those were at most 0.5 eV lower.", "As a test of the program alone, VASP made r²SCAN+rVV10 single points on the same structures for 1099 steps of smaller fragments without spin. Its barriers differed from our DFT code's by a mean 0.004 eV (0.6% of their mean size), and by at most 0.03."], "outcome": "The top is a saddle that was converged on DFT's forces, with a negative curvature along its mode. DFT relaxations from its two sides gave the structures before and after it. Those could stop at 0.05 eV/Å, so either may be a shelf and no true minimum.", "top_above_the_reactants_eV": {"rev-vdW-DF2": 0.75, "r²SCAN+rVV10": 0.85, "optB88-vdW": 0.77, "RPBE": 0.85, "range": "0.10 eV, 12% of their mean size (0.10 eV without RPBE)"}, "reaction_energy_eV": {"rev-vdW-DF2": 0.22, "r²SCAN+rVV10": 0.29, "optB88-vdW": 0.21, "RPBE": 0.27, "range": "0.08 eV, 32% of their mean size (0.08 eV without RPBE)", "signs": "agree"}, "rates": {"about": "By transition-state theory, at kT/h over the highest in free energy of the top and the two sides, with no tunnelling, diffusion or count of equivalent paths. Where two fragments meet, a constant is per site, and is to be multiplied by both coverages. The adsorbate's atoms vibrate harmonically on a rigid slab, with imaginary modes and those under 50 cm⁻¹ raised to that, which understates the entropy of what is loosely bound.", "°C": [200, 300, 400], "forward": {"rev-vdW-DF2_zero_point_change_to_the_top_eV": -0.05, "rev-vdW-DF2_prefactor_over_the_top_at_300_°C_per_s": "1.4e+13", "log10_rate_constant_per_s": {"rev-vdW-DF2": [5.6, 7.0, 7.9], "r²SCAN+rVV10": [4.6, 6.1, 7.2], "optB88-vdW": [5.4, 6.8, 7.8], "RPBE": [4.6, 6.2, 7.2], "range": [1.0, 0.9, 0.7], "range_without_RPBE": [1.0, 0.9, 0.7]}}, "backward": {"rev-vdW-DF2_zero_point_change_to_the_top_eV": -0.03, "rev-vdW-DF2_prefactor_over_the_top_at_300_°C_per_s": "8.3e+12", "log10_rate_constant_per_s": {"rev-vdW-DF2": [7.5, 8.5, 9.2], "r²SCAN+rVV10": [7.2, 8.3, 9.0], "optB88-vdW": [7.2, 8.2, 9.0], "RPBE": [7.1, 8.2, 8.9], "range": [0.4, 0.3, 0.3], "range_without_RPBE": [0.3, 0.3, 0.2]}}}, "in_rev-vdW-DF2": {"apart": {"SiBr2N(CH3)2*": "N to 1 Si; Si to 1 Si and 1 Ta", "SiBr2*": "Si to 1 Si and 1 Ta", "N(CH3)2*": "N to 1 Si and 1 Ta"}, "along_the_path": {"before": {"eV_against_the_top_on_the_structures_mesh": -0.42, "parting_N5–Si10_Å": 1.93, "bonded": "N to 1 Si; Si to 1 Si and 1 Ta; Br to 1 Ta"}, "top": {"eV_against_the_top_on_the_structures_mesh": 0.0, "parting_N5–Si10_Å": 2.76, "bonded": "N to 1 Si; Si to 1 Si and 1 Ta; Br to 1 Ta"}, "after": {"eV_against_the_top_on_the_structures_mesh": -0.1, "parting_N5–Si10_Å": 3.45, "bonded": "N to 1 Si; Si to 1 Si and 1 Ta; Br to 1 Ta"}}, "at_the_top": {"bonds_to_the_slab_Å": {"N5–Si(s)": [1.81], "Si10–Ta(s)": [2.49], "Si10–Si(s)": [2.62], "Br12–Ta(s)": [2.92]}, "own_bonds_Å": {"C1–N5": 1.46, "N5–C6": 1.47, "Si10–Br11": 2.26, "Si10–Br12": 2.37}, "bader_charge_e": -0.94, "bader_charges_e": {"C1": 0.31, "N5": -1.37, "C6": 0.32, "Si10": 0.95, "Br11": -0.62, "Br12": -0.58}, "work_function_eV": {"clean": 4.94, "with_it": 4.57}, "d_band_centre_of_the_bonded_atoms_when_clean_eV": 0.62, "largest_move_of_a_slab_atom_Å": 0.16, "wavenumbers_cm-1": "135i 40 44 56 83 94 98 115 145 166 209 268 280 306 314 341 439 512 913 1026 1067 1114 1125 1214 1382 1406 1410 1427 1429 1448 2865 2884 2949 2953 2997 3001", "structure_Å": "C1 0.00 0.00 2.14; H2 -1.11 0.05 2.10; H3 0.41 0.88 1.62; H4 0.31 0.04 3.20; N5 0.50 -1.24 1.54; C6 0.04 -2.39 2.30; H7 -1.07 -2.44 2.34; H8 0.41 -3.33 1.86; H9 0.41 -2.32 3.34; Si10 3.17 -0.60 1.27; Br11 3.24 0.66 3.14; Br12 3.84 -2.70 2.13; Si(s) 0.68 -1.29 -0.26; Ta(s) 3.06 -0.23 -1.20; Si(s) 5.46 -0.70 0.00; Ta(s) 4.42 -3.15 -0.71"}}, "run_times": ["a search for a fragment's poses with the learned potential PET-MAD (99 atoms): 1,382 s on 16 vCPUs (Intel Xeon).", "a search for a step's saddles with the learned potential PET-MAD (99 atoms): 632 s on 16 vCPUs (AMD EPYC).", "rev-vdW-DF2 search for a saddle and its ends in our DFT code, with the learned potential PET-MAD choosing the steps (99 atoms): 742 s on 16 vCPUs (AMD EPYC).", "rev-vdW-DF2 relaxation of a slab in our DFT code (87 atoms): 36 s on 16 vCPUs (AMD EPYC).", "rev-vdW-DF2 single point on a slab in our DFT code, with a search for lower electronic states, 3 runs (87 to 99 atoms): 24 to 386 s each on 16 vCPUs (AMD EPYC).", "r²SCAN+rVV10 single point on a slab in our DFT code, with a search for lower electronic states, 2 runs (87 to 99 atoms): 135 to 574 s each on 16 vCPUs (AMD EPYC, Intel Xeon).", "optB88-vdW single point on a slab in our DFT code, with a search for lower electronic states, 2 runs (87 to 99 atoms): 43 to 107 s each on 16 vCPUs (AMD EPYC, Intel Xeon).", "RPBE single point on a slab in our DFT code, with a search for lower electronic states, 2 runs (87 to 99 atoms): 48 to 97 s each on 16 vCPUs (AMD EPYC, Intel Xeon).", "searches for saddles and their ends with a learned potential, and not DFT (99 atoms): 11 s on one shared H100.", "rev-vdW-DF2 force constants of an adsorbate by finite differences in our DFT code, 2 runs (99 atoms): 805 to 2,736 s each on 16 vCPUs (AMD EPYC, Intel Xeon)."]}